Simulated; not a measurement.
{"formula": "Li2Ga2GeS6", "space_group": "Fdd2", "property": "dielectric response", "method": {"name": "r²SCAN perturbation theory, at 0 K", "program": "dft", "known_error": "In our tests against measurements, in r²SCAN, electronic permittivities of main-group and closed-shell compounds were typically 4% too high (65 crystals), and static ones under 20 were 4% off (85, mostly measured at room temperature)."}, "notes": ["The indices and the reflectance, at normal incidence, hold well below the gap and above the vibrations, and the polarisability is by Clausius and Mossotti's relation. A single permittivity is a mean over directions, and the single index and the reflectance follow from the mean electronic permittivity. The principal indices are listed lowest first, and the birefringence is their spread.", "Tensors have x along a and y in the plane of a and b, and a Born tensor is that of the atom at its site's listed position, with a row for each direction of the field. An element's sites are numbered in the structure's order.", "The listed frequencies are harmonic, at Γ and transverse, with each degenerate set given once. Stability away from Γ wasn't calculated.", "The static permittivity is for a cell that keeps its shape, so it leaves out any part from a piezoelectric strain.", "The remaining notes are on the crystal's structure and ground state.", "The gap in r²SCAN is typically 20 to 30% too narrow, by our tests."], "caution": "Some of these results are doubtful; see the notes after them.", "structure": {"cell": {"a": 12.245, "b": 22.861, "c": 6.861}, "sites": [["Li", "16b", 0.0824, 0.2035, 0], ["Ga", "16b", 0.1108, 0.1161, 0.5563], ["Ge", "8a", 0, 0, 0.2645], ["S", "16b", 0.0574, 0.427, 0.5796], ["S", "16b", 0.067, 0.3685, 0.1062], ["S", "16b", 0.1022, 0.2735, 0.692]], "relaxed_in": "r²SCAN", "starting_structure": "a calculated one from the Materials Project"}, "values": {"static_permittivity": 9.29, "electronic_permittivity": 4.65, "ionic_permittivity": 4.64, "refractive_index": 2.16, "principal_refractive_indices": [2.111, 2.174, 2.181], "birefringence": 0.071, "reflectance_below_the_gap": 0.134, "electronic_polarisability_Å3_per_formula_unit": 31.4, "static_permittivity_tensor": [[9.24, 0, 0], [0, 9.72, 0], [0, 0, 8.9]], "electronic_permittivity_tensor": [[4.73, 0, 0], [0, 4.76, 0], [0, 0, 4.45]], "born_charges_e": [{"site": "Li", "mean": 1.27, "tensor": [[1.2, -0.16, -0.28], [-0.03, 1.15, -0.07], [-0.02, -0.09, 1.44]]}, {"site": "Ga", "mean": 2.45, "tensor": [[2.6, 0.55, 0.37], [0.22, 2.75, -0.17], [0.4, 0.32, 2.01]]}, {"site": "Ge", "mean": 2.74, "tensor": [[2.82, -0.51, 0], [0.55, 3.21, 0], [0, 0, 2.19]]}, {"site": "S1", "mean": -1.67, "tensor": [[-1.42, 0.58, 0.08], [0.48, -2.09, 0.03], [0.23, -0.14, -1.5]]}, {"site": "S2", "mean": -1.73, "tensor": [[-2.12, -0.08, 0.52], [-0.01, -1.36, -0.13], [0.47, -0.11, -1.71]]}, {"site": "S3", "mean": -1.69, "tensor": [[-1.67, 0.25, 0.37], [0.37, -2.06, -0.35], [0.34, -0.45, -1.35]]}], "infrared_active_frequencies_cm-1": [54, 58, 68, 81, 96, 98, 101, 107, 110, 127, 130, 133, 136, 143, 154, 156, 161, 163, 170, 172, 180, 182, 193, 218, 239, 242, 280, 281, 281, 294, 304, 311, 330, 331, 340, 353, 356, 365, 366, 370, 374, 376, 382, 386, 403, 411, 417], "permittivity_that_each_adds": [0.02, 0.04, 0.16, 0.01, 0.05, 0.03, 0.04, 0.07, 0.03, 0.21, 0.0, 0.0, 0.03, 0.04, 0.11, 0.0, 0.0, 0.02, 0.0, 0.03, 0.17, 0.4, 0.72, 0.69, 0.02, 0.05, 0.09, 0.33, 0.27, 0.03, 0.0, 0.0, 0.25, 0.02, 0.0, 0.01, 0.0, 0.2, 0.24, 0.08, 0.12, 0.02, 0.0, 0.02, 0.02, 0.01, 0.01], "other_optical_frequencies_cm-1": [64, 92, 110, 118, 130, 164, 176, 196, 220, 298, 327, 335, 352, 367, 393, 408], "highest_polar_longitudinal_frequency_cm-1": 426}, "ground_state": {"method": "r²SCAN", "program": "dft", "energy_above_hull_meV_per_atom": 33, "magnetic_order": "none"}, "notes_on_the_results": {"notes": ["The k-mesh may be coarse for the vibrations. It wasn't refined further, since a small error in their forces would change the static permittivity by under 4%.", "Of the 4.64 that the ions add to the mean permittivity, 0.72 comes from the vibration at 193 cm⁻¹ (kinetic energy 47% Li, 27% S and 19% Ga), 0.69 from that at 218 cm⁻¹ (69% Li and 30% S) and 0.40 from that at 182 cm⁻¹ (47% Li and 46% S). The lowest vibration that adds 0.1 or more is at 68 cm⁻¹ (47% S, 31% Ge, 12% Li and 10% Ga), and adds 0.16. The polar vibrations' mean frequency, weighted by what each adds and taken over inverse squares, is 175 cm⁻¹. That leaves out those under 68 cm⁻¹, which together add only 0.06.", "The lowest optical vibration's kinetic energy is 52% Ga and 45% S, and the highest one's 64% S and 31% Ge."]}, "run_times": {"this_property": ["r²SCAN DFPT Γ-point phonons, permittivity and Born charges with their ground state (22 atoms, 20 k-points, further k-points of its own for the field's response): 4.1 min on 4 vCPUs (Intel Xeon 6975P-C)."]}}